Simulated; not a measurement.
{"formula": "YVO4", "space_group": "I4_1/a", "property": "Seebeck coefficient against doping and temperature", "of": {"carriers": "electrons"}, "method": {"name": "Boltzmann equation at a constant relaxation time, on r²SCAN's bands with spin–orbit coupling", "program": "The DFT code and BoltzTraP2 26.3.1"}, "notes": ["BoltzTraP2 interpolated the bands from 135 k-points that symmetry leaves distinct, and misses further points near the edges by about 1 meV.", "Each mass is that of one parabolic band with as many electrons and the same conductivity or Seebeck coefficient.", "The values without an axis are for grains of all orientations side by side.", "While one sign of carrier conducts, the coefficient depends on how the relaxation time changes with energy, and not on its length. The second set of values has scattering in proportion to the density of states, which in doped crystals missed measurements by more, nearly always falling short, and sometimes had the wrong sign.", "Doping only moves the Fermi level in the static crystal's bands, which is crude at 10²¹ per cm³. Phonon drag and polarons are left out, and whether the crystal can be so doped or so heated isn't calculated.", "The remaining notes are on the crystal's structure and ground state.", "A real form can lie above another if it is made at high pressure or temperature. DFT can also misrank two forms, as r²SCAN puts rutile above anatase, and hcp Co above bcc.", "In our tests on thirteen oxides of pentavalent V, the gap in r²SCAN was from 13% narrower than the measured one to 30% wider, and more often wider."], "caution": "Some of these results are doubtful; see the notes after them.", "structure": {"origin_choice": 2, "cell": {"a": 5.028, "c": 11.203}, "sites": [["Y", "4a", 0, 0.25, 0.125], ["V", "4b", 0, 0.25, 0.625], ["O", "16f", 0.1446, 0.0034, 0.2946]], "relaxed_in": "r²SCAN", "starting_structure": "a calculated one from the Materials Project"}, "values": {"net_doping_per_cm3": [1e+18, 1e+19, 1e+20, 1e+21], "seebeck_coefficient_microvolt_per_K": {"300 K": [-716, -518, -324, -160], "600 K": [-820, -622, -424, -233], "900 K": [-856, -658, -460, -262]}, "seebeck_coefficient_with_scattering_by_density_of_states_microvolt_per_K": {"300 K": [-628, -430, -237, -75], "600 K": [-745, -546, -350, -167], "900 K": [-806, -608, -410, -218]}, "seebeck_coefficient_by_axis_microvolt_per_K": {"a": {"300 K": [-716, -518, -324, -159], "600 K": [-819, -621, -424, -232], "900 K": [-855, -656, -458, -261]}, "c": {"300 K": [-711, -514, -323, -174], "600 K": [-835, -636, -439, -249], "900 K": [-878, -679, -481, -284]}}, "conductivity_over_relaxation_time_1e18_per_ohm_m_s": {"300 K": [0.0074, 0.074, 0.73, 6.6], "600 K": [0.0055, 0.055, 0.55, 5.2], "900 K": [0.0044, 0.044, 0.43, 4.2]}, "conductivity_over_relaxation_time_by_axis_1e18_per_ohm_m_s": {"a": {"300 K": [0.01, 0.1, 1.0, 9.3], "600 K": [0.0078, 0.078, 0.77, 7.3], "900 K": [0.0061, 0.061, 0.61, 5.8]}, "c": {"300 K": [0.0014, 0.013, 0.13, 1.2], "600 K": [0.0011, 0.011, 0.11, 1.0], "900 K": [0.00092, 0.0092, 0.091, 0.89]}}, "fermi_level_above_the_conduction_band_bottom_eV": {"300 K": [-0.15, -0.08, -0.02, 0.05], "600 K": [-0.36, -0.25, -0.12, 0.0], "900 K": [-0.61, -0.43, -0.25, -0.06]}, "conductivity_mass_in_electron_masses": {"300 K": [3.8, 3.8, 3.9, 4.3], "600 K": [5.1, 5.1, 5.1, 5.4], "900 K": [6.5, 6.5, 6.5, 6.8]}, "seebeck_mass_in_electron_masses": {"300 K": [5.6, 5.6, 5.7, 6.7], "600 K": [6.3, 6.3, 6.3, 6.3], "900 K": [5.5, 5.5, 5.5, 5.4]}, "highest_power_factor_over_relaxation_time_1e10_W_per_m_K2_s": {"300 K": 17, "600 K": 28, "900 K": 29}, "doping_at_that_power_factor_per_cm3": {"300 K": 1e+21, "600 K": 1e+21, "900 K": 1e+21}, "seebeck_coefficient_at_that_power_factor_microvolt_per_K": {"300 K": -160, "600 K": -233, "900 K": -262}, "gap_of_these_bands_eV": 3.17}, "ground_state": {"method": "r²SCAN", "program": "dft", "energy_above_hull_meV_per_atom": 24, "magnetic_order": "none"}, "notes_on_the_results": {"notes": ["The bands have a gap of 3.17 eV, against a gap of 3.18 eV without spin–orbit coupling.", "Within 0.3 eV of their bottom, the conduction bands have minima at Γ (one valley), at the zone-boundary point k = (0, 0, 1) (one valley, 0.05 eV higher) and at a point near k = (0.54, 0.38, 0.01) (4 valleys, 0.10 eV higher). Here k is in the reciprocal axes of the conventional cell. Valleys with a barrier of under 15 meV between them count as one.", "The highest power factor is sought among the dopings of 10¹⁷ to 10²¹ per cm³ that give the coefficient the carriers' own sign, and leave the Fermi level within 0.5 eV of the gap. At 300, 600 and 900 K it is still rising at one of those limits.", "The remaining notes are on the crystal's structure and ground state.", "The crystal lies 24 meV per atom above another structure of this formula, a measured one (COD 9009764) in space group I4_1/amd."], "on_the_method": {"known_error": "In our only tests with gaps over 1 eV in r²SCAN, on three oxides and TiCoSb, whose gaps reach 2.2 eV, it fell short of all 14 measured coefficients, typically by a third."}}, "run_times": {"this_property": ["r²SCAN+SOC single point with band energies (12 atoms, 75 k-points, bands at 44 k-points): 27 s on 4 vCPUs (Intel Xeon Platinum 8375C).", "r²SCAN+SOC single point with band energies (12 atoms, 75 k-points, bands at 115 k-points): 11 s on 16 vCPUs (AMD EPYC).", "BoltzTraP2, band interpolation and Boltzmann transport (12 atoms, 10 bands, 135 irreducible k-points): 6 s on 4 vCPUs (AMD EPYC).", "BoltzTraP2, band interpolation and search for valleys (12 atoms, 10 bands, 135 irreducible k-points): 3 s on 4 vCPUs (Intel Xeon).", "Together these used 5.3 vCPU-minutes."]}}